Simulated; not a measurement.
{"molecule": "CoCl2(OH2)", "what": "The cross section and rate for the ionisation of aquadichlorocobalt by electrons, with its polarisability, in the gas", "formula": "H2Cl2CoO", "ligands": {"OH2": "aqua"}, "about": "Each species is calculated as one molecule in vacuum, in its lowest form found. Molecules are chosen to fill series, and some have never been made.", "series": ["The ions of MCl2(OH2), in the gas", "The ions of CoCl2L (L neutral), in the gas"], "method": {"structure": "The lowest form found of the neutral, a quartet, from starts that the learned potential OrbMol-v2 proposed. It was relaxed in ωB97X-D3(BJ), in PySCF.", "cross_section": "The binary-encounter-Bethe (BEB) model of Kim and Rudd (Phys. Rev. A 50, 3954), a formula with no fitted constant, on the binding and kinetic energies of Hartree–Fock orbitals from PySCF 2.15.1. Those are in def2-TZVP. The level with the largest share (36%) of the orbital that ωB97X-D3(BJ)'s ion lacks is moved to ωB97M-V's vertical ionisation energy, as is any that lies above that, and the others keep Hartree–Fock's energies, which are often too deep. The rates depend strongly on those levels, so they're rougher than the peak. It's the total over all the ions that a collision gives, but leaves out excitation followed by autoionisation. Orbitals of like energies are listed together. Atoms beyond Ne have that basis uncontracted, and SBKJC core potentials, after Huo and Kim (Chem. Phys. Lett. 319, 576). Ionisation from those cores is left out.", "on_G₀W₀'s_levels": "The same sum, on ωB97X-D3(BJ)'s orbitals in that basis, with their binding energies from PySCF's G₀W₀ (density-fitted, by analytic continuation), and with no level moved. Each estimates a band of the photoelectron spectrum, without spin–orbit coupling, though beyond about 20 eV a real band often breaks up into satellites. Levels that DFT puts deeper than 40 eV only keep DFT's energies, and are marked so. A level's make-up is Löwdin's, in the free atoms' orbitals. Each spin has levels of its own, which only roughly stand for the ion's multiplets.", "dipole_and_polarisability": "ωB97M-V without its VV10 term, in PySCF, with all electrons in x2c-TZVPPall and diffuse functions. The polarisability is the electronic part alone, from the dipole in small static fields."}, "checks_against_measurements": ["On 1 measured peak cross section of a transition metal's compound, BEB on Hartree–Fock's levels is off by 0.30 Å² (2.0%), but that is too few to judge. BEB on G₀W₀'s levels is off by 9.7%.", "The rates, and the cross sections away from the peak, aren't checked.", "On 23 measured first photoelectron bands of transition metals' compounds (mostly closed shells), G₀W₀ is off by a mean of 0.25 eV (2.6%) and at most 0.7 eV, which passes the limit of 5% that was set beforehand. Their deeper levels aren't checked.", "On 16 measured polarisabilities (of hydrides, halides, three metallocenes and OsO4), ωB97M-V is off by a mean of 0.31 Å³ (3.6%), which passes the limit of 6% that was set beforehand, as do its trends. It had no case like this one, so this counts as unchecked."], "vertical_ionisation_energy_eV": {"ωB97M-V": 10.03, "PBE0-D3(BJ)": 9.64, "r²SCAN-D4": 9.09, "B2GP-PLYP-D3(BJ)": 10.11, "CCSD(T)": 9.95}, "Hartree–Fock_orbitals_[binding_eV,kinetic_eV,electrons]": [[11.5, 39.9, 1, "moved to the ionisation energy"], [11.6, 31.4, 3], [11.8, 30.0, 1], [11.9, 22.4, 3], [12.6, 26.6, 2], [12.9, 37.4, 1], [13.6, 32.2, 1], [16.1, 162.9, 1], [16.4, 185.2, 1], [16.7, 72.3, 1], [17.1, 99.0, 1], [18.4, 120.3, 1], [19.1, 58.2, 1], [19.3, 198.4, 2], [20.6, 214.5, 2], [21.3, 173.5, 1], [22.3, 49.8, 1], [22.4, 55.0, 1], [28.2, 15.4, 3], [28.5, 19.6, 1], [39.4, 71.9, 2], [78.2, 113.9, 3], [88.2, 116.3, 3], [122.2, 60.1, 1], [130.6, 60.9, 1], [562.2, 794.4, 2]], "BEB_cross_section_Å²": {"12 eV": 0.19, "15 eV": 1.72, "20 eV": 4.19, "30 eV": 7.62, "50 eV": 10.6, "70 eV": 11.3, "100 eV": 11.1, "200 eV": 9.16, "500 eV": 5.63, "1000 eV": 3.5}, "its_peak": {"eV": 78, "Å²": 11.3}, "BEB_rate_coefficient_for_Maxwellian_electrons_m³_per_s": {"kT = 2 eV": {"value": 2.3e-16, "with_the_methods'_highest_and_lowest_ionisation_energies": [2.2e-16, 2.7e-16]}, "kT = 3 eV": {"value": 2.1e-15, "with_the_methods'_highest_and_lowest_ionisation_energies": [2.1e-15, 2.3e-15]}, "kT = 5 eV": {"value": 1.5e-14, "with_the_methods'_highest_and_lowest_ionisation_energies": [1.5e-14, 1.5e-14]}, "kT = 10 eV": {"value": 7.7e-14, "with_the_methods'_highest_and_lowest_ionisation_energies": [7.7e-14, 7.9e-14]}}, "on_G₀W₀'s_levels": {"G₀W₀_levels_[binding_eV,kinetic_eV,electrons,make-up]": [[10.3, 89.5, 1, "66% Cl 3p, 31% Co 3d"], [10.8, 69.1, 1, "76% Cl 3p, 22% Co 3d"], [10.9, 48.7, 2, "91% Cl 3p"], [11.1, 56.5, 1, "80% Cl 3p"], [11.4, 23.9, 1, "96% Cl 3p"], [11.4, 25.8, 2, "96% Cl 3p"], [11.8, 37.6, 1, "90% Cl 3p"], [11.9, 53.4, 1, "72% Cl 3p"], [12.1, 27.4, 1, "96% Cl 3p"], [12.1, 106.9, 1, "48% Co 3d, 46% Cl 3p"], [12.1, 144.2, 1, "67% Co 3d, 30% Cl 3p"], [13.3, 81.3, 1, "55% Cl 3p, 35% Co 3d"], [13.6, 175.9, 1, "69% Co 3d, 26% O 2p"], [13.6, 204.9, 1, "90% Co 3d"], [14.8, 192.0, 1, "85% Co 3d"], [14.9, 122.3, 1, "45% Co 3d, 42% O 2p"], [15.1, 64.2, 1, "90% O 2p"], [15.2, 168.5, 2, "73% Co 3d"], [17.5, 58.3, 1, "81% O 2p"], [17.9, 79.9, 1, "70% O 2p"], [21.2, 50.8, 2, "70% O 2p, 27% H 1s"], [24.1, 16.0, 4, "94% Cl 3s"], [34.7, 72.4, 2, "72% O 2s, 24% H 1s"], [69.0, 113.8, 3, "100% Co 3p", "DFT's"], [73.3, 115.4, 3, "100% Co 3p", "DFT's"], [107.2, 59.9, 1, "99% Co 3s", "DFT's"], [111.2, 60.5, 1, "99% Co 3s", "DFT's"], [525.6, 793.8, 2, "100% O 1s", "DFT's"]], "BEB_cross_section_Å²": {"12 eV": 0.325, "15 eV": 1.89, "20 eV": 4.46, "30 eV": 8.11, "50 eV": 11.4, "70 eV": 12.3, "100 eV": 12.3, "200 eV": 10.3, "500 eV": 6.43, "1000 eV": 4.01}, "its_peak": {"eV": 83, "Å²": 12.4}, "BEB_rate_coefficient_for_Maxwellian_electrons_m³_per_s": {"kT = 2 eV": 2.6e-16, "kT = 3 eV": 2.3e-15, "kT = 5 eV": 1.6e-14, "kT = 10 eV": 8.3e-14}, "agreement": "Its first level, at 10.31 eV, is 3% above ωB97M-V's vertical ionisation energy. Its peak is 9% above that on Hartree–Fock's levels, and its rate at kT = 3 eV is 11% above theirs."}, "in_ωB97M-V": {"dipole_moment_D": 4.51, "mean_polarisability_Å³": 9.45}, "atoms_in_ωB97X-D3(BJ)_Å": "Co 0.000 0.000 0.000; Cl -1.840 -1.053 -0.340; Cl 1.745 0.773 1.005; O 0.045 1.322 -1.622; H 0.540 2.130 -1.439; H -0.795 1.550 -2.034", "run_times": ["ωB97X-D3(BJ) relaxations of a neutral species, with its vibrations, and its single points in four functionals and with spin–orbit coupling, and its ions at that structure, its Hartree–Fock orbitals and its dipole in small fields, in PySCF (6 atoms): 1,205 s on 4 vCPUs (AMD EPYC).", "ωB97X-D3(BJ) single points of a neutral and its cation, with the neutral's Hartree–Fock orbitals and G0W0 levels, in PySCF (6 atoms): 157 s on 4 vCPUs (AMD EPYC)."]}